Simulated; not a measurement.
{"formula": "BaAu2GeSe4", "space_group": "I222", "property": "spin–orbit splittings at the band edges", "method": {"name": "r²SCAN with spin–orbit coupling", "program": "dft", "known_error": "In our tests on 11 semiconductors with no atom heavier than tellurium, r²SCAN's split-off energies were typically 5% under the measured ones (in Carrier and Wei, arXiv:cond-mat/0403409), while its gaps are usually too narrow, and its spin splittings have had only one test against measurement (Sakano et al., arXiv:1205.3005)."}, "notes": ["The bands, and so the gap, were made self-consistent with spin–orbit coupling, with no atom moved.", "Coordinates of k are in the reciprocal axes of the conventional cell."], "caution": "The crystal's structure or ground state is in some doubt; see the notes after the results.", "values": {"r²SCAN_gap_without_the_coupling_eV": 0.64, "r²SCAN_gap_with_the_coupling_eV": 0.61, "valence_top_at": "near k = (0.06, 0, 1)", "conduction_bottom_at": "near k = (0, 0.02, 1)", "valence_spin_splitting_meV": 26, "valence_spin_splitting_coefficient_α_eV_Å": 0.3, "conduction_spin_splitting_meV": 5, "conduction_spin_splitting_coefficient_α_eV_Å": 0.15}, "structure": {"cell": {"a": 6.685, "b": 7.936, "c": 8.295}, "sites": [["Ba", "2a", 0, 0, 0], ["Au", "4j", 0, 0.5, 0.1761], ["Ge", "2c", 0, 0, 0.5], ["Se", "8k", 0.2, 0.1769, 0.6668]], "relaxed_in": "r²SCAN+rVV10", "starting_structure": "a calculated one, made by putting other elements into a structure from the Materials Project or the Crystallography Open Database and relaxing it with the learned potential PET-OMat"}, "ground_state": {"method": "r²SCAN+rVV10", "program": "dft", "energy_above_hull_meV_per_atom": 12, "magnetic_order": "none"}, "notes_on_the_results": {"notes": ["Without the coupling, neither edge is a threefold level that lies clear of the other bands, so no split-off energy is given.", "Spins at the valence edge: the band's two branches lie 26 meV apart. The edge lies 0.059 Å⁻¹ from the zone-boundary point k = (0, 0, 1), where time reversal makes them meet, and 7.7 meV higher than the band there. Near that point they part by 2αk, with a linear coefficient α of 0.30 eV Å along [0 1 0] and 0.23 across it. The spins point towards the point or away from it, in a radial pattern, one way where k lies along [0 1 0] and the other way where it lies across that. Their component along any one axis makes up at most 50% of their squared length, with each direction of k weighted by its splitting squared. Rashba's pattern makes up 0% of the spins' squared length, with the same weights.", "Spins at the conduction edge: the band's two branches lie 4.8 meV apart. The edge lies 0.016 Å⁻¹ from the zone-boundary point k = (0, 0, 1), where time reversal makes them meet, and under 1 meV lower than the band there. Near that point they part by 2αk, with a linear coefficient α of 0.15 eV Å along [0 1 0], 0.10 along [1 0 0], and next to nothing at right angles to both. The spins turn the opposite way to k as k goes round the point, in Dresselhaus's pattern. Their component along any one axis makes up at most 65% of their squared length, with each direction of k weighted by its splitting squared. Rashba's pattern makes up 0% of the spins' squared length, with the same weights.", "The remaining notes are on the crystal's structure and ground state.", "At its size, the gap in r²SCAN+rVV10 is typically 20 to 40% too narrow, by our tests, and can be under half the real one."]}, "run_times": {"this_property": ["r²SCAN single point, 2 runs (8 atoms): 10 s (45 k-points) and 20 s (192 k-points) on 4 vCPUs (AMD EPYC).", "r²SCAN single point with band energies, 2 runs (8 atoms, 108 k-points): 12 s (bands at 4 k-points) and 35 s (bands at 95 k-points) on 4 vCPUs (AMD EPYC).", "r²SCAN+SOC single point with band energies (8 atoms, 4×4×4 k-mesh, with a search for the band edges over many further k-points): 48 s on 16 vCPUs (AMD EPYC).", "Together these used 18 vCPU-minutes."]}}